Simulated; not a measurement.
{"material": "amorphous Si₁₉Ga₁₅Se₆₆", "family": "selector and phase-change alloys", "design": {"base": "Se", "second": "Si", "second_percent": 19, "third": "Ga", "third_percent": 15, "fourth": null, "fourth_percent": 0}, "nominal_atomic_percent": {"Ga": 15.0, "Se": 66.0, "Si": 19.0}, "method": "One cell of this glass, which learned potentials quenched from the melt and DFT then relaxed. One cell's values scatter about the glass's. The melts were cooled under a load, which was chosen to bring six trial glasses near their measured densities. So fast a quench leaves more disorder than a real glass has, and the composition may really crystallise or unmix. VASP then calculated the cells in r²SCAN+rVV10 at one k-point, without spin. A cell counts as relaxed if no force is over 0.15 eV/Å. A learned potential proposes how the ions follow a strain or a field, and directions in which it slides are pinned. That can leave one cell's modulus a fifth too high. The moduli are Voigt's averages, an upper bound. Neighbours are counted within 0.4 Å of the sum of their covalent radii but not across four-membered rings, and their means are over the atoms. The mean bond length averages each kind of bond's median. The formation energy is from the elements' crystals and molecules, whose runs had their own cutoff and k-meshes, with no correction. The electrons' responses are plain r²SCAN's. The spectrum is of independent electrons on a finer mesh, with the empty bands raised by HSE06's shift. Tauc's line is fitted where α is 100,000 to 400,000 per cm. The index is at 1550 nm, from that spectrum alone. The index leaves out the defects' absorption, below the Tauc gap or under 0.25 eV in r²SCAN. A nearly gapless cell's index can be a fifth from the others'.", "check_against_measurements": {"summary": "Against measurements on chalcogenide films and glasses, this method's mean error, and its root-mean-square error in a change, were: density 3% low and 4% (32 cases, and 1 with no value); Young's modulus 14% low and 20% (32 cases); index 7% high and 11% (18 cases); dielectric constant κ 4% high and 24% (8 cases, and 2 with no value); Tauc gap 22% low and 29% (27 cases). Over amorphous materials of all sorts, they were 1% high and 2% for 50 bond lengths, and 1% high and 13% for 53 coordination numbers. Between like materials the Tauc gap did no better than predicting no change. There were too few cases to judge dielectric constant κ. No formation energy or thermal conductivity was compared.", "properties": {"density": {"bar": "met", "least_change_taken_as_resolved": "10%"}, "Young's modulus": {"bar": "missed, with an error in a change of 20%, against a bar of 13% and 44% for predicting no change", "least_change_taken_as_resolved": "22%"}, "refractive index": {"bar": "missed, with an error in a change of 11%, against a bar of 3.5% and 22% for predicting no change", "least_change_taken_as_resolved": "13%"}, "mean bond length": {"bar": "missed, with an error in a change of 2.7% among films, against a bar of 2% and 22% for predicting no change", "least_change_taken_as_resolved": "4%"}, "mean coordination number": {"bar": "missed, with an error in a change of 13% (15% among films), against a bar of 10% and 69% for predicting no change", "least_change_taken_as_resolved": "17%"}}, "failed": {"Tauc gap, between like materials": "an error in a change of 29%, against a bar of 9% and 24% for predicting no change"}}, "atoms_in_the_cell": {"Ga": 14, "Se": 65, "Si": 19}, "density_g_per_cm3": 3.647, "youngs_modulus_gpa": 12.819, "mean_coordination": 2.816, "mean_bond_length_angstrom": 2.354, "formation_energy_ev_per_atom": -0.436, "bulk_modulus_gpa": 11.351, "shear_modulus_gpa": 4.886, "failures": [], "structure_from_the_learned_potential": {"cubic_cell_side_angstrom": 14.255, "positions_angstrom": {"Ga": [[10.684, 7.086, 5.752], [4.89, 10.356, 12.282], [14.035, 5.681, 4.674], [7.359, 2.673, 8.629], [0.538, 7.357, 1.785], [8.003, 13.49, 4.531], [10.673, 4.878, 2.836], [4.609, 12.13, 5.914], [8.472, 4.342, 6.338], [11.999, 3.464, 5.248], [8.366, 7.314, 2.122], [9.164, 6.167, 8.964], [5.423, 9.751, 3.388], [6.87, 9.749, 0.006]], "Se": [[8.47, 6.772, 6.607], [1.104, 2.02, 0.157], [13.18, 4.481, 13.167], [4.765, 14.255, 10.994], [12.98, 4.085, 3.057], [2.472, 1.577, 7.409], [9.29, 0.553, 6.111], [7.773, 1.149, 13.095], [2.593, 4.408, 12.235], [12.664, 7.282, 0.664], [9.733, 3.34, 4.461], [3.019, 11.789, 12.736], [7.452, 6.732, 10.496], [9.585, 3.815, 8.478], [3.772, 8.081, 3.69], [14.222, 11.031, 6.249], [1.56, 5.468, 8.887], [11.314, 6.937, 9.657], [8.979, 6.785, 14.109], [12.055, 13.278, 4.064], [3.063, 12.325, 3.88], [3.773, 7.54, 10.573], [1.3, 1.386, 3.697], [8.717, 13.364, 2.235], [4.824, 11.814, 2.349], [1.45, 9.169, 0.442], [2.32, 8.79, 7.224], [7.972, 0.51, 9.448], [5.802, 9.996, 5.865], [6.023, 10.181, 10.179], [9.233, 10.076, 9.208], [10.342, 12.623, 13.422], [13.15, 1.872, 6.532], [6.648, 12.057, 13.344], [12.793, 0.819, 11.941], [6.854, 5.782, 3.169], [0.442, 13.226, 9.32], [3.436, 0.48, 3.981], [11.537, 9.164, 6.473], [6.042, 3.415, 10.487], [10.553, 7.214, 3.311], [4.89, 6.479, 7.036], [13.581, 12.782, 0.661], [13.162, 9.926, 9.474], [8.808, 9.301, 12.884], [11.362, 12.927, 8.048], [11.617, 1.62, 0.877], [3.535, 12.24, 7.999], [4.309, 0.581, 0.401], [11.165, 10.24, 2.005], [6.926, 2.1, 2.386], [0.023, 7.326, 11.507], [12.363, 5.514, 6.493], [9.314, 11.354, 5.121], [12.513, 10.03, 12.613], [7.635, 9.618, 2.341], [1.687, 4.515, 5.55], [1.833, 5.329, 1.545], [0.216, 7.873, 4.074], [4.959, 8.525, 13.815], [5.803, 4.175, 14.09], [6.459, 3.167, 6.477], [0.676, 13.167, 5.6], [9.412, 4.45, 0.752], [5.963, 14.005, 5.548]], "Si": [[7.213, 4.212, 1.614], [1.831, 13.635, 7.549], [13.24, 2.288, 13.639], [1.092, 4.275, 13.958], [4.113, 8.313, 5.925], [10.712, 13.113, 5.903], [3.149, 7.03, 8.435], [10.342, 12.069, 3.127], [1.961, 6.226, 11.024], [13.335, 11.777, 8.192], [6.147, 1.926, 0.221], [12.025, 14.066, 13.821], [13.945, 8.474, 13.509], [4.687, 13.268, 13.008], [7.876, 8.956, 10.721], [1.002, 2.375, 5.832], [6.641, 1.315, 11.078], [11.949, 11.292, 0.126], [11.2, 8.96, 8.724]]}}, "structure_relaxed_by_dft": {"cubic_cell_side_angstrom": 14.462, "positions_angstrom": {"Ga": [[10.758, 7.268, 5.854], [5.033, 10.59, 12.465], [14.208, 5.879, 4.799], [7.471, 2.84, 8.789], [0.757, 7.313, 1.82], [7.809, 13.542, 4.429], [10.836, 5.086, 2.98], [4.32, 12.235, 5.766], [8.565, 4.486, 6.472], [12.166, 3.67, 5.412], [8.475, 7.424, 2.142], [9.219, 6.362, 9.057], [5.282, 9.576, 3.414], [6.988, 9.938, 0.036]], "Se": [[8.527, 6.928, 6.694], [2.167, 2.293, 14.392], [13.976, 4.341, 13.361], [4.862, 0.28, 11.489], [13.136, 4.292, 3.198], [2.401, 1.51, 7.319], [9.056, 0.525, 5.944], [8.172, 1.122, 13.155], [3.087, 5.69, 12.892], [13.035, 6.992, 0.749], [9.893, 3.54, 4.62], [3.264, 12.105, 13.062], [7.528, 6.866, 10.654], [9.688, 3.996, 8.616], [4.083, 7.571, 3.941], [14.068, 11.26, 6.21], [1.708, 5.654, 9.28], [11.355, 7.183, 9.76], [9.219, 6.971, 14.345], [11.909, 13.439, 4.006], [2.67, 12.137, 3.825], [3.158, 8.493, 10.69], [1.27, 1.648, 3.647], [8.492, 13.263, 2.13], [4.15, 11.258, 2.158], [1.437, 9.116, 0.328], [2.1, 8.763, 7.025], [7.951, 0.588, 9.501], [5.62, 10.147, 5.817], [6.029, 10.276, 10.315], [9.183, 10.244, 9.335], [10.994, 13.138, 13.797], [13.246, 1.938, 6.573], [6.942, 12.161, 13.346], [14.028, 0.502, 12.441], [7.051, 5.764, 3.127], [0.184, 13.55, 9.182], [3.1, 0.246, 3.817], [11.54, 9.379, 6.609], [6.259, 3.533, 10.748], [10.663, 7.426, 3.409], [4.971, 6.899, 7.645], [14.077, 12.495, 0.968], [13.016, 10.405, 9.693], [8.879, 9.412, 13.053], [11.219, 13.186, 7.99], [12.9, 1.561, 1.111], [3.353, 12.391, 7.924], [5.058, 0.278, 0.816], [11.023, 10.383, 1.926], [7.731, 2.078, 2.335], [14.168, 7.344, 11.734], [12.523, 5.769, 6.617], [9.214, 11.482, 5.111], [12.539, 9.999, 13.018], [7.547, 9.654, 2.419], [1.578, 4.612, 5.745], [2.007, 5.28, 1.878], [0.186, 8.044, 4.011], [5.033, 8.749, 14.004], [6.103, 3.984, 14.373], [6.532, 3.343, 6.655], [0.5, 13.331, 5.523], [9.78, 4.639, 0.788], [5.693, 14.101, 5.275]], "Si": [[7.609, 4.219, 1.603], [1.665, 13.798, 7.455], [14.404, 2.171, 13.939], [1.652, 4.522, 14.252], [4.118, 8.316, 6.074], [10.535, 13.325, 5.847], [2.996, 7.443, 8.662], [10.218, 12.179, 3.098], [1.851, 6.73, 11.298], [13.224, 12.072, 8.164], [6.702, 1.781, 0.305], [12.971, 14.152, 14.292], [14.015, 8.429, 13.777], [5.038, 13.477, 13.354], [7.911, 9.092, 10.886], [0.892, 2.444, 5.863], [6.842, 1.409, 11.286], [12.19, 11.434, 0.275], [11.202, 9.23, 8.863]]}}, "run_times": ["melt and quench on a learned NEP in LAMMPS, and an anneal on PET-MAD-S 1.6, 6 runs (98 to 102 atoms): 756 to 1,371 s each on 4 vCPUs (AMD EPYC, Intel Xeon).", "r²SCAN+rVV10 relaxation in VASP, 6 runs (98 to 102 atoms): 513 to 2,864 s each on 16 vCPUs (AMD EPYC, Intel Xeon).", "r²SCAN response to a field in VASP (98 atoms): 2,482 s on 16 vCPUs (AMD EPYC).", "r²SCAN+rVV10 force constants in VASP (98 atoms): 742 s on 16 vCPUs (AMD EPYC).", "r²SCAN+rVV10 elastic constants in VASP, 6 runs (98 to 102 atoms): 759 to 1,502 s each on 16 vCPUs (AMD EPYC, Intel Xeon).", "HSE06 levels in VASP, 4 runs (98 to 102 atoms): 197 to 1,757 s each on 16 vCPUs (AMD EPYC, Intel Xeon).", "r²SCAN optical spectrum in VASP, 4 runs (98 to 102 atoms): 430 to 1,277 s each on 16 vCPUs (AMD EPYC, Intel Xeon).", "r²SCAN response to a field in VASP, with no result, 3 runs: 95 to 326 s each on 16 vCPUs (AMD EPYC, Intel Xeon)."]}